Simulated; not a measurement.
{"formula": "MgRu2Sb", "space_group": "Fm-3m", "property": "plasma frequency and Fermi velocity", "method": {"name": "r²SCAN", "program": "The DFT code and BoltzTraP2 26.3.1", "known_error": "In our tests on 28 metals, its plasma frequencies missed the measured ones by 13% in the median and were mostly too high, most of all in the magnets Fe and FeSn, at 1.7 and 2.6 times the measured."}, "notes": ["BoltzTraP2 interpolated the bands from 120 irreducible k-points. The sums over the Fermi surface are at 300 K, without spin–orbit coupling. The plasma frequency is Drude's, unscreened. All electrons are taken to have one mean free path λ, which isn't calculated. Correlations that make electrons heavier are left out."], "values": {"plasma_frequency_eV": 5.71, "rms_fermi_velocity_1e5_m_per_s": 7.68, "resistivity_times_mean_free_path_1e-16_ohm_m2": 12.1}, "structure": {"cell": {"a": 6.251}, "sites": [["Mg", "4a", 0, 0, 0], ["Ru", "8c", 0.25, 0.25, 0.25], ["Sb", "4b", 0.5, 0.5, 0.5]], "relaxed_in": "r²SCAN", "starting_structure": "a calculated one from the Materials Project"}, "ground_state": {"method": "r²SCAN", "program": "dft", "energy_above_hull_meV_per_atom": 39, "magnetic_order": "none"}, "notes_on_the_results": {"notes": ["On their own k-mesh, these sums have 0.32 states per eV and atom at the Fermi level."]}, "run_times": {"this_property": ["r²SCAN single point with band energies, 3 runs (4 atoms, 9×9×9 k-mesh): from 7 s (bands at 120 k-points) to 17 s (bands at 320 k-points) on 4 vCPUs (Intel Xeon), summing to 33 s.", "BoltzTraP2, band interpolation and Boltzmann transport, 2 runs (4 atoms, 6 bands): 14 s (120 irreducible k-points) and 19 s (56 irreducible k-points) on 4 vCPUs (Intel Xeon).", "Together these used 4.4 vCPU-minutes."]}}